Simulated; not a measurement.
{"material": "amorphous Hf₆₈Al₃₂ oxide", "family": "amorphous high-κ oxides", "design": {"base": "Hf", "second": "Al", "second_percent": 32, "third": null, "third_percent": 0, "fourth": null, "fourth_percent": 0, "nitrogen": 0}, "nominal_atomic_percent": {"Al": 11.27, "Hf": 23.94, "O": 64.79}, "method": "One cell of this glass, which learned potentials quenched from the melt and DFT then relaxed. One cell's values scatter about the glass's. Springs kept the hot anions from pairing. So fast a quench leaves more disorder than a real glass has, and the composition may really crystallise or unmix. VASP then calculated the cells in r²SCAN+rVV10 at one k-point, without spin. A cell counts as relaxed if no force is over 0.15 eV/Å. A learned potential proposes how the ions follow a strain or a field, and directions in which it slides are pinned. That can leave one cell's modulus a fifth too high. The moduli are Voigt's averages, an upper bound. Neighbours are counted within 1.32 times the cation's usual distance to its three nearest anions, and their means are over the cations. The mean bond length averages each kind of bond's median. The formation energy is from the elements' crystals and molecules, whose runs had their own cutoff and k-meshes, with no correction. The electrons' responses are plain r²SCAN's. The spectrum is of independent electrons on a finer mesh, with the empty bands raised by HSE06's shift. Tauc's line is fitted where α is 30,000 to 200,000 per cm, and no gap is given where it ends well below the cells' lowest transitions. The index is at 633 nm, from ε∞ in a finite field, with that spectrum's dispersion.", "check_against_measurements": {"summary": "Against measurements on dense films and bulk glasses of oxides and oxynitrides, this method's mean error, and its root-mean-square error in a change, were: density 1% low and 5% (45 cases); Young's modulus 18% low and 21% (29 cases); index 1% high and 3% (34 cases); dielectric constant κ 3% low and 37% (76 cases); Tauc gap 13% low and 23% (31 cases, and 1 with no value). Over amorphous materials of all sorts, they were 1% high and 2% for 50 bond lengths, and 1% high and 13% for 53 coordination numbers. No formation energy or thermal conductivity was compared.", "properties": {"density": {"bar": "met", "least_change_taken_as_resolved": "12%"}, "Young's modulus": {"bar": "missed, with an error in a change of 21% (23% among films), against a bar of 11% and 64% for predicting no change", "least_change_taken_as_resolved": "26%"}, "refractive index": {"bar": "missed, with an error in a change of 4.1% among films, against a bar of 3.5% and 19% for predicting no change", "least_change_taken_as_resolved": "7%"}, "dielectric constant κ": {"bar": "missed, with an error in a change of 37% (45% among films), against a bar of 15% and 90% for predicting no change", "least_change_taken_as_resolved": "57%"}, "Tauc gap": {"bar": "missed, with an error in a change of 23%, against a bar of 9% and 39% for predicting no change", "least_change_taken_as_resolved": "26%"}, "mean bond length": {"bar": "missed, with an error in a change of 2.7% among films, against a bar of 2% and 22% for predicting no change", "least_change_taken_as_resolved": "4%"}, "mean coordination number": {"bar": "missed, with an error in a change of 13% (15% among films), against a bar of 10% and 69% for predicting no change", "least_change_taken_as_resolved": "17%"}}}, "atoms_in_the_cell": {"Al": 12, "Hf": 24, "O": 66}, "density_g_per_cm3": 7.718, "youngs_modulus_gpa": 142.609, "mean_coordination": 5.75, "mean_bond_length_angstrom": 2.021, "formation_energy_ev_per_atom": -3.563, "static_dielectric_constant": 14.331, "refractive_index": 1.969, "tauc_gap_ev": 5.676, "bulk_modulus_gpa": 105.847, "shear_modulus_gpa": 55.905, "electronic_dielectric_constant": 3.781, "hse06_gap_between_levels_at_gamma_ev": 5.434, "failures": [], "structure_from_the_learned_potential": {"cubic_cell_side_angstrom": 10.718, "positions_angstrom": {"Al": [[4.855, 8.296, 5.71], [2.273, 5.34, 3.847], [8.78, 4.027, 8.859], [4.079, 7.744, 2.598], [6.442, 9.216, 10.709], [5.846, 2.439, 10.671], [7.142, 6.324, 9.008], [5.263, 4.893, 1.977], [0.651, 4.542, 1.315], [8.245, 8.479, 6.279], [7.785, 3.456, 4.732], [3.597, 10.268, 0.499]], "Hf": [[5.99, 0.359, 5.992], [4.509, 6.994, 10.235], [8.945, 2.298, 1.687], [3.493, 5.81, 6.971], [10.092, 10.345, 3.293], [3.212, 9.405, 8.32], [10.366, 5.617, 6.171], [2.512, 0.594, 5.447], [6.872, 5.746, 6.113], [8.563, 5.96, 1.224], [1.143, 8.016, 1.868], [7.211, 8.59, 3.559], [0.382, 2.652, 4.135], [3.014, 3.662, 10.039], [0.756, 0.716, 0.19], [0.791, 2.872, 7.892], [8.537, 0.727, 8.991], [1.38, 8.099, 5.334], [1.112, 5.992, 9.174], [3.435, 2.287, 2.161], [4.64, 3.396, 4.857], [10.522, 8.973, 8.128], [6.137, 2.904, 7.815], [6.325, 0.618, 2.269]], "O": [[10.243, 4.92, 8.093], [1.033, 4.278, 3.106], [3.922, 4.405, 3.094], [9.522, 2.479, 8.207], [3.273, 7.475, 8.6], [7.315, 2.75, 9.541], [3.06, 4.721, 5.336], [9.02, 2.668, 3.812], [8.377, 5.44, 9.971], [0.423, 3.63, 5.908], [6.77, 2.376, 5.711], [0.224, 9.744, 1.347], [0.621, 4.402, 10.231], [10.09, 7.83, 6.345], [8.729, 9.736, 7.613], [7.655, 7.186, 4.954], [8.684, 4.764, 5.492], [2.496, 0.668, 1.435], [1.698, 2.122, 9.624], [0.87, 6.196, 4.719], [0.087, 1.536, 2.26], [7.403, 10.572, 10.333], [6.986, 5.072, 1.841], [0.312, 8.534, 3.576], [5.165, 8.036, 3.944], [4.815, 6.555, 1.5], [2.522, 2.137, 4.04], [4.719, 3.628, 0.775], [6.499, 9.108, 6.109], [10.477, 10.613, 9.244], [8.364, 0.334, 2.402], [4.724, 9.25, 10.013], [1.406, 6.414, 7.18], [7.832, 7.029, 7.522], [2.411, 4.314, 8.178], [1.543, 9.327, 7.134], [4.698, 2.62, 9.21], [4.849, 0.958, 0.752], [8.305, 7.709, 2.152], [6.058, 9.353, 1.731], [9.614, 1.631, 10.683], [6.708, 7.567, 10.23], [0.397, 0.664, 4.717], [6.755, 0.928, 7.772], [0.162, 7.679, 9.546], [4.228, 9.909, 6.625], [0.217, 6.356, 1.328], [6.341, 4.513, 4.421], [2.859, 5.744, 10.393], [2.499, 9.605, 4.512], [2.155, 3.43, 1.149], [5.279, 6.827, 6.64], [6.277, 10.559, 4.076], [3.223, 7.47, 5.758], [5.422, 5.684, 9.147], [2.569, 6.916, 3.034], [9.595, 4.199, 1.54], [1.644, 1.365, 7.029], [5.132, 2.052, 3.262], [2.355, 10.244, 9.885], [6.989, 2.31, 1.337], [3.159, 8.722, 1.389], [5.057, 4.275, 6.724], [4.327, 1.605, 5.91], [8.727, 9.514, 4.603], [7.421, 4.516, 7.757]]}}, "structure_relaxed_by_dft": {"cubic_cell_side_angstrom": 10.681, "positions_angstrom": {"Al": [[4.842, 8.263, 5.692], [2.254, 5.323, 3.836], [8.742, 4.01, 8.84], [4.064, 7.727, 2.594], [6.429, 9.176, 10.658], [5.821, 2.441, 10.641], [7.105, 6.269, 8.951], [5.258, 4.869, 2.007], [0.648, 4.502, 1.307], [8.224, 8.453, 6.252], [7.744, 3.436, 4.694], [3.583, 10.231, 0.483]], "Hf": [[5.981, 0.354, 5.969], [4.488, 6.97, 10.218], [8.912, 2.28, 1.683], [3.489, 5.795, 6.967], [10.069, 10.303, 3.27], [3.22, 9.371, 8.287], [10.309, 5.619, 6.159], [2.509, 0.566, 5.452], [6.842, 5.721, 6.069], [8.556, 5.948, 1.215], [1.141, 7.988, 1.819], [7.195, 8.568, 3.535], [0.388, 2.632, 4.147], [3.009, 3.659, 10.016], [0.762, 0.725, 0.185], [0.781, 2.889, 7.879], [8.514, 0.725, 8.953], [1.384, 8.071, 5.293], [1.097, 5.981, 9.156], [3.419, 2.261, 2.166], [4.589, 3.374, 4.847], [10.502, 8.953, 8.09], [6.104, 2.898, 7.788], [6.303, 0.602, 2.246]], "O": [[10.197, 4.915, 8.074], [1.021, 4.251, 3.101], [3.877, 4.381, 3.083], [9.469, 2.474, 8.163], [3.255, 7.439, 8.578], [7.282, 2.759, 9.518], [3.036, 4.715, 5.329], [8.998, 2.645, 3.804], [8.351, 5.424, 9.938], [0.418, 3.636, 5.897], [6.742, 2.37, 5.693], [0.212, 9.71, 1.318], [0.613, 4.355, 10.182], [10.06, 7.823, 6.309], [8.698, 9.706, 7.593], [7.633, 7.159, 4.918], [8.639, 4.735, 5.47], [2.484, 0.637, 1.443], [1.71, 2.116, 9.583], [0.857, 6.17, 4.705], [0.092, 1.52, 2.262], [7.376, 10.555, 10.324], [6.977, 5.065, 1.834], [0.323, 8.5, 3.539], [5.157, 7.996, 3.935], [4.796, 6.523, 1.514], [2.525, 2.128, 4.053], [4.7, 3.621, 0.79], [6.482, 9.073, 6.099], [10.455, 10.592, 9.195], [8.33, 0.314, 2.389], [4.714, 9.225, 9.959], [1.381, 6.416, 7.165], [7.832, 6.994, 7.476], [2.399, 4.327, 8.162], [1.556, 9.324, 7.084], [4.674, 2.608, 9.184], [4.818, 0.96, 0.74], [8.302, 7.714, 2.117], [6.007, 9.3, 1.712], [9.586, 1.639, 10.635], [6.676, 7.53, 10.162], [0.414, 0.635, 4.71], [6.747, 0.927, 7.749], [0.187, 7.694, 9.543], [4.218, 9.87, 6.588], [0.219, 6.313, 1.305], [6.294, 4.488, 4.371], [2.824, 5.738, 10.397], [2.532, 9.563, 4.458], [2.129, 3.386, 1.146], [5.272, 6.814, 6.645], [6.256, 10.508, 4.052], [3.218, 7.435, 5.743], [5.371, 5.632, 9.125], [2.55, 6.907, 3.032], [9.562, 4.173, 1.536], [1.635, 1.387, 7.007], [5.113, 2.032, 3.26], [2.341, 10.208, 9.841], [6.953, 2.313, 1.348], [3.154, 8.673, 1.349], [5.042, 4.268, 6.691], [4.315, 1.596, 5.922], [8.7, 9.491, 4.598], [7.377, 4.527, 7.748]]}}, "run_times": ["melt and quench on the learned potential PET-MAD-S 1.6 (with VASP's single points, to correct its pressure), 6 runs (97 to 102 atoms): 4,444 to 12,273 s each on 4 vCPUs (AMD EPYC).", "r²SCAN+rVV10 relaxation in VASP, 6 runs (97 to 102 atoms): 190 to 463 s each on 16 vCPUs (AMD EPYC, Intel Xeon).", "r²SCAN response to a field in VASP, 4 runs (97 to 102 atoms): 680 to 1,281 s each on 16 vCPUs (AMD EPYC, Intel Xeon).", "r²SCAN+rVV10 force constants in VASP, 4 runs (97 to 102 atoms): 431 to 697 s each on 16 vCPUs (AMD EPYC).", "r²SCAN+rVV10 elastic constants in VASP, 6 runs (97 to 102 atoms): 684 to 2,254 s each on 16 vCPUs (AMD EPYC, Intel Xeon).", "HSE06 levels in VASP, 4 runs (97 to 102 atoms): 138 to 263 s each on 16 vCPUs (AMD EPYC, Intel Xeon).", "r²SCAN optical spectrum in VASP, 4 runs (97 to 102 atoms): 294 to 1,112 s each on 16 vCPUs (AMD EPYC)."]}